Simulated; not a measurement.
{"material": "amorphous NdScO₃ on 4H-SiC", "family": "amorphous insulators on GaN and silicon carbide", "design": {"channel": "4H-SiC", "host": "Sc", "guest": "Nd", "share": 0.5, "nitrogen": 0}, "what": "one cell of amorphous NdScO₃", "formula": "Nd20Sc20O60", "method": "Quenched from the melt with the learned potential PET-MAD, which also gave the vibrations, and relaxed with its cell in r²SCAN (our DFT code). The gap with vibrations is from one snapshot, so its difference from the gap at rest is noisy. A gap is at Γ. It passes over one filled level for every 20 anions, and up to as many empty ones that are spread over fewer than ten atoms. The optical permittivity is from r²SCAN in VASP.", "check_against_measurements": {"summary": "Barriers for holes were compared with 18 photoemission values from three groups, mostly of simple oxides on GaN. A change of insulator within one group's values was 0.63 eV off, against 1.03 eV for predicting no change, but among the metal oxides alone it was hardly better than predicting no change. Barriers for electrons failed the same check (1.6 eV off, no better than no change), and oxynitrides, the interface's own dipole and the other properties are unchecked.", "properties": {"barrier for holes": {"bar": "missed, with an error in a change of 0.63 eV, where 0.5 was allowed and predicting no change gives 1.03", "least_change_taken_as_resolved": "0.65 eV"}}, "failed": {"barrier for electrons": "an error in a change of 1.63 eV, against a bar of 0.50 and 1.60 for predicting no change"}}, "known_limit": "Against 12 measured cases on GaN and SiC, ten of this method's conduction edges were within about 0.8 eV, as often high as low. MgO's was about 3 eV too low, and that of an oxide of Al and Ti 1.5 eV too high. So a change in the barrier for electrons between insulators was no better than predicting none. Where our DFT code holds a lanthanide's 4f shell in the core, it uses pslibrary's PAW files with an added f projector. That projector was set by agreement with VASP, so a repeat in VASP isn't wholly independent.", "caveats": ["The learned potential treated Nd as La. DFT has Nd with its 4f shell in the core, so the edges leave out any 4f levels.", "By our own rule, a cell is partly crystallised if its cations' strongest Bragg peak is over half a perfect crystal's. Glassy ones have 0.15 to 0.4 of it, and some lie between.", "The hybrid's gaps of these glasses can miss those of real films by about 2 eV either way. Silica's is 9.9 eV against a measured 8.9 (Afanas'ev and Stesmans, 2000), and MgO's barriers on GaN are 2.3 eV for holes and 0.1 for electrons, against a measured 1.2 and 2.8 (Supardan and colleagues, 2019)."], "quench_ps": 14.1, "partly_crystallised": false, "density_g_cm3": 5.469, "optical_permittivity_zz": 4.231, "gap_ev": {"r2scan": 4.175, "hse06": 5.207, "dielectric_dependent_pbe0": 5.826, "dielectric_dependent_pbe0_with_vibrations": 5.479}, "cations": {"Nd": {"anions_around": 6.55, "median_bond_angstrom": 2.409}, "Sc": {"anions_around": 5.85, "median_bond_angstrom": 2.109}}, "largest_force_left_ev_angstrom": 0.048, "structure_from_learned_potential": {"lattice_angstrom": [[11.433, 0.0, 0.0], [0.0, 11.433, 0.0], [0.0, 0.0, 11.433]], "sites_fractional": [["Sc", 0.6335, 0.9333, 0.4275], ["Sc", 0.4735, 0.4602, 0.01], ["O", 0.0953, 0.0978, 0.9312], ["Nd", 0.8219, 0.3949, 0.8545], ["Nd", 0.1091, 0.6186, 0.5457], ["O", 0.8796, 0.2744, 0.7041], ["Sc", 0.5239, 0.2866, 0.8313], ["Nd", 0.4672, 0.1536, 0.5759], ["O", 0.0399, 0.7937, 0.6459], ["O", 0.2971, 0.7411, 0.5973], ["Sc", 0.5998, 0.5868, 0.8147], ["O", 0.6563, 0.5893, 0.2972], ["Sc", 0.7, 0.0455, 0.9785], ["Nd", 0.1522, 0.1501, 0.4097], ["O", 0.4839, 0.4704, 0.4569], ["O", 0.8675, 0.4366, 0.0535], ["O", 0.9135, 0.8634, 0.0885], ["Sc", 0.4875, 0.5068, 0.2839], ["O", 0.2459, 0.0243, 0.2794], ["O", 0.3198, 0.4338, 0.2829], ["Nd", 0.553, 0.7549, 0.1759], ["Nd", 0.8552, 0.6815, 0.6802], ["Sc", 0.8206, 0.2102, 0.402], ["O", 0.8864, 0.6235, 0.2163], ["O", 0.772, 0.8088, 0.5287], ["O", 0.3894, 0.6524, 0.3365], ["O", 0.1578, 0.9575, 0.5044], ["O", 0.2135, 0.5945, 0.8548], ["Nd", 0.2471, 0.3027, 0.1413], ["O", 0.4415, 0.4959, 0.8295], ["Sc", 0.4395, 0.6479, 0.5074], ["O", 0.9117, 0.6092, 0.4696], ["Nd", 0.2342, 0.3861, 0.788], ["O", 0.6255, 0.4128, 0.9176], ["Nd", 0.7565, 0.1099, 0.7202], ["Nd", 0.9986, 0.9136, 0.8852], ["Sc", 0.2104, 0.8825, 0.6571], ["Sc", 0.8008, 0.9374, 0.212], ["O", 0.9247, 0.8441, 0.328], ["Nd", 0.5366, 0.8482, 0.6932], ["O", 0.4172, 0.1933, 0.1707], ["O", 0.7327, 0.5179, 0.7184], ["Sc", 0.802, 0.705, 0.3732], ["Sc", 0.9947, 0.3469, 0.5912], ["Nd", 0.6031, 0.207, 0.2393], ["Sc", 0.7628, 0.7781, 0.9571], ["O", 0.4997, 0.8161, 0.4836], ["O", 0.1176, 0.4097, 0.458], ["O", 0.859, 0.3702, 0.476], ["O", 0.1441, 0.6929, 0.3314], ["O", 0.7782, 0.0361, 0.3715], ["O", 0.3628, 0.3303, 0.9681], ["O", 0.5208, 0.014, 0.3083], ["O", 0.667, 0.6343, 0.0286], ["O", 0.7838, 0.9425, 0.8687], ["O", 0.1988, 0.8906, 0.834], ["O", 0.9553, 0.0352, 0.7236], ["Sc", 0.3036, 0.4071, 0.4597], ["Nd", 0.0473, 0.5579, 0.9746], ["O", 0.0073, 0.5001, 0.6824], ["O", 0.6156, 0.2775, 0.6826], ["Sc", 0.3503, 0.6248, 0.7481], ["O", 0.9645, 0.1527, 0.4844], ["O", 0.2932, 0.511, 0.6071], ["O", 0.8317, 0.1841, 0.9118], ["O", 0.3804, 0.2394, 0.7411], ["Sc", 0.7339, 0.5151, 0.1416], ["Sc", 0.0128, 0.1901, 0.8048], ["O", 0.4395, 0.7419, 0.8456], ["O", 0.6667, 0.8905, 0.0684], ["O", 0.5839, 0.1253, 0.873], ["O", 0.054, 0.3483, 0.9091], ["O", 0.1294, 0.4814, 0.1524], ["O", 0.0732, 0.2468, 0.237], ["O", 0.6201, 0.013, 0.5926], ["O", 0.6427, 0.2442, 0.4367], ["O", 0.5245, 0.6343, 0.6558], ["O", 0.4017, 0.5888, 0.1085], ["Nd", 0.295, 0.8503, 0.3769], ["Nd", 0.3037, 0.788, 0.9872], ["O", 0.5758, 0.4126, 0.1594], ["O", 0.1224, 0.2513, 0.6833], ["O", 0.3692, 0.8357, 0.1854], ["O", 0.9145, 0.7038, 0.8885], ["Nd", 0.6705, 0.4204, 0.5429], ["O", 0.8191, 0.3075, 0.2524], ["Nd", 0.9434, 0.9428, 0.5146], ["Nd", 0.2972, 0.0801, 0.8587], ["Sc", 0.3871, 0.0213, 0.1808], ["Nd", 0.975, 0.4484, 0.3082], ["O", 0.3265, 0.2402, 0.4634], ["O", 0.3631, 0.9873, 0.6782], ["O", 0.6871, 0.7396, 0.8009], ["O", 0.3688, 0.9853, 0.0074], ["Nd", 0.9252, 0.2307, 0.0912], ["O", 0.1418, 0.71, 0.09], ["O", 0.763, 0.0994, 0.1342], ["Sc", 0.2465, 0.6009, 0.2151], ["Sc", 0.0069, 0.7541, 0.2035], ["O", 0.6922, 0.8273, 0.2965]]}, "structure_after_r2scan": {"lattice_angstrom": [[11.044, -0.032, -0.137], [-0.032, 11.466, 0.013], [-0.137, 0.013, 11.377]], "sites_fractional": [["Sc", 0.6288, 0.9328, 0.4313], ["Sc", 0.4695, 0.4621, 0.0084], ["O", 0.1117, 0.0996, 0.9313], ["Nd", 0.8327, 0.3935, 0.8435], ["Nd", 0.1108, 0.616, 0.546], ["O", 0.8804, 0.2692, 0.6972], ["Sc", 0.5263, 0.2941, 0.8307], ["Nd", 0.4669, 0.1512, 0.5851], ["O", 0.0382, 0.7915, 0.6372], ["O", 0.2936, 0.7404, 0.6005], ["Sc", 0.6077, 0.5908, 0.8228], ["O", 0.6586, 0.5903, 0.2822], ["Sc", 0.6858, 0.0455, 0.9833], ["Nd", 0.1573, 0.1376, 0.3931], ["O", 0.493, 0.4678, 0.4593], ["O", 0.8734, 0.444, 0.042], ["O", 0.9164, 0.8751, 0.089], ["Sc", 0.4911, 0.5043, 0.2861], ["O", 0.2238, 0.9983, 0.2697], ["O", 0.3197, 0.4294, 0.2812], ["Nd", 0.5551, 0.7471, 0.1689], ["Nd", 0.857, 0.6858, 0.6789], ["Sc", 0.823, 0.2134, 0.3923], ["O", 0.8908, 0.6314, 0.2122], ["O", 0.7724, 0.8086, 0.5289], ["O", 0.3936, 0.6475, 0.3386], ["O", 0.16, 0.9585, 0.5031], ["O", 0.2164, 0.5931, 0.8596], ["Nd", 0.2344, 0.3099, 0.1326], ["O", 0.4461, 0.4891, 0.8242], ["Sc", 0.4367, 0.6387, 0.5132], ["O", 0.9077, 0.6042, 0.4686], ["Nd", 0.2329, 0.3892, 0.7911], ["O", 0.6359, 0.4151, 0.9265], ["Nd", 0.7562, 0.1074, 0.7285], ["Nd", 0.0021, 0.9224, 0.895], ["Sc", 0.2068, 0.8821, 0.6585], ["Sc", 0.797, 0.9422, 0.2152], ["O", 0.9251, 0.8481, 0.3303], ["Nd", 0.5376, 0.8453, 0.69], ["O", 0.3921, 0.1865, 0.1759], ["O", 0.7373, 0.5204, 0.7188], ["Sc", 0.8024, 0.7078, 0.37], ["Sc", 0.002, 0.3406, 0.5866], ["Nd", 0.5855, 0.2052, 0.2453], ["Sc", 0.7669, 0.784, 0.9578], ["O", 0.4939, 0.815, 0.4872], ["O", 0.118, 0.4164, 0.4548], ["O", 0.8608, 0.3681, 0.4704], ["O", 0.1451, 0.6924, 0.3371], ["O", 0.7776, 0.0369, 0.3739], ["O", 0.3541, 0.3337, 0.967], ["O", 0.5069, 0.0167, 0.319], ["O", 0.6634, 0.6356, 0.019], ["O", 0.7785, 0.9502, 0.8739], ["O", 0.2, 0.8887, 0.8375], ["O", 0.9565, 0.031, 0.7243], ["Sc", 0.3044, 0.4007, 0.4575], ["Nd", 0.0474, 0.5653, 0.9776], ["O", 0.0129, 0.4942, 0.6846], ["O", 0.6198, 0.2763, 0.6852], ["Sc", 0.3518, 0.6249, 0.7512], ["O", 0.972, 0.1551, 0.4782], ["O", 0.2986, 0.5141, 0.6018], ["O", 0.8331, 0.1875, 0.9106], ["O", 0.3778, 0.2417, 0.7432], ["Sc", 0.7297, 0.5029, 0.1297], ["Sc", 0.0184, 0.1888, 0.807], ["O", 0.4477, 0.7369, 0.8505], ["O", 0.6657, 0.8901, 0.0717], ["O", 0.5716, 0.1267, 0.8721], ["O", 0.0575, 0.3494, 0.9121], ["O", 0.1226, 0.4862, 0.1569], ["O", 0.0671, 0.2389, 0.2311], ["O", 0.6238, 0.0112, 0.5974], ["O", 0.6411, 0.2413, 0.4367], ["O", 0.5285, 0.6374, 0.6596], ["O", 0.4014, 0.5913, 0.1055], ["Nd", 0.2981, 0.8423, 0.381], ["Nd", 0.3069, 0.7863, 0.9859], ["O", 0.5669, 0.4038, 0.158], ["O", 0.1278, 0.2498, 0.6864], ["O", 0.3668, 0.8257, 0.1873], ["O", 0.9241, 0.7147, 0.8894], ["Nd", 0.6778, 0.4126, 0.548], ["O", 0.808, 0.3285, 0.2441], ["Nd", 0.9428, 0.9472, 0.5153], ["Nd", 0.3129, 0.0764, 0.8609], ["Sc", 0.375, 0.0119, 0.1819], ["Nd", 0.9701, 0.4609, 0.3096], ["O", 0.3264, 0.2332, 0.4624], ["O", 0.3691, 0.9867, 0.683], ["O", 0.6952, 0.7454, 0.7972], ["O", 0.3878, 0.9746, 0.0086], ["Nd", 0.9124, 0.2447, 0.0918], ["O", 0.1435, 0.7118, 0.0898], ["O", 0.7493, 0.1092, 0.1398], ["Sc", 0.2482, 0.6045, 0.2157], ["Sc", 0.0117, 0.7634, 0.2049], ["O", 0.6858, 0.8299, 0.2979]]}, "run_times": ["r²SCAN and HSE06 on the channel's crystal in our DFT code (8 atoms): 8 s on 16 vCPUs (Intel Xeon).", "melt, quench and vibrations of the glass with PET-MAD, 6 runs (100 atoms): 2,525 to 7,124 s each on 4 vCPUs (AMD EPYC).", "r²SCAN relaxation of the glass in our DFT code, 6 runs (100 atoms): 123 to 867 s each on 16 vCPUs (AMD EPYC, Intel Xeon).", "levels of the glass in our DFT code, once with HSE06 and twice with dielectric-dependent PBE0, 6 runs (100 atoms): 252 to 1,923 s each on 16 vCPUs (AMD EPYC).", "melt and quench of the insulator on the channel with PET-MAD, 10 runs (275 atoms): 796 to 2,896 s each on 16 vCPUs (AMD EPYC, Intel Xeon).", "r²SCAN relaxation of the stack in our DFT code, 10 runs (371 atoms): 306 to 599 s each on 16 vCPUs (Intel Xeon)."]}